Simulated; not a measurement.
{"formula": "Ag2MnF6", "space_group": "P-3", "property": "band gap and magnetic moments under pressure", "method": {"name": "r²SCAN+U (U = 1.7 eV on Mn), from cells of slightly less and more volume with the shape and atoms relaxed, at 0 K", "program": "dft", "known_error": "In our tests of r²SCAN on nine mostly stiff crystals without moments, the gap's dE/d ln V was on average 1.0 eV from the measured one and its dE/dP 7 meV per GPa, though a soft crystal's error per GPa can be many times that, and those tests say nothing of a magnet's slopes."}, "notes": ["The remaining notes are on the crystal's structure and ground state.", "In our tests on five chlorides and bromides, the gap in r²SCAN with a U was up to 1.5 eV too narrow. We have tested no fluoride, whose gap may be several eV too narrow.", "r²SCAN+U can choose the wrong magnetic order, or give one to a crystal that really has none."], "caution": "Some of these results are doubtful; see the notes after them.", "structure": {"cell": {"a": 5.402, "c": 4.648}, "sites": [["Ag", "2d", "1/3", "2/3", 0.3966], ["Mn", "1a", 0, 0, 0], ["F", "6g", 0.0691, 0.306, 0.7771]], "relaxed_in": "r²SCAN+U (U = 1.7 eV on Mn)", "starting_structure": "a calculated one, made by putting other elements into a structure from the Materials Project or the Crystallography Open Database and relaxing it with the learned potential PET-OMat"}, "values": {"gap_slope_with_pressure_meV_per_GPa": null, "gap_slope_with_log_volume_eV": null, "least_direct_gap_slope_with_log_volume_eV": null, "log_moment_slope_with_log_volume": null, "hydrostatic_bulk_modulus_GPa": null}, "ground_state": {"method": "r²SCAN+U", "program": "dft", "energy_above_hull_meV_per_atom": 0, "band_gap_eV": 1.62, "magnetic_order": "ferromagnetic", "kind_of_order_is_decided_in_this_method": false}, "notes_on_the_results": {"notes": ["Under pressure the cell has a strain that costs next to nothing, so no slope is given.", "Its elastic constants didn't settle whether the structure is mechanically stable, and these results are for it with its symmetry kept.", "The remaining notes are on the crystal's structure and ground state.", "The crystal's relaxation began in space group C2/m with 9 atoms in the primitive cell, and didn't keep that symmetry, though it ended within 0.03 Å of some that it had lacked."]}, "run_times": {"this_property": ["r²SCAN+U relaxation in a fixed cell, 7 runs (18 atoms, 160 k-points, spin-polarised): from 34 s (2 steps) to 89 s (5 steps) on 16 vCPUs (AMD EPYC), summing to 7.7 min."]}}